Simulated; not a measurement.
{"formula": "CaTa2O6", "space_group": "Pm-3", "property": "electric field gradients and quadrupole couplings", "method": {"name": "r²SCAN", "program": "dft", "known_error": "In our tests on 74 crystals, 83 quadrupole couplings of various elements lay typically 10% from the measured ones, and within 25% four times in five, though small ones can be far off."}, "notes": ["The gradients are for atoms at rest. Vzz is the tensor's principal value of largest size. A coupling is the size of eQVzz/h, for the isotope's tabulated quadrupole moment Q (Stone, IAEA, INDC(NDS)-0833, 2021). A site's number counts its element's sites in the structure's order.", "Spin–orbit coupling is left out, which can move the gradients at and beside Ta. In our tests it moved some heavy elements' by next to nothing, and Bi's in Bi₂Se₃ by over half.", "The remaining notes are on the crystal's structure and ground state.", "A real form can lie above another if it is made at high pressure or temperature. DFT can also misrank two forms, as r²SCAN puts rutile above anatase, and hcp Co above bcc.", "The gap in r²SCAN is typically 20 to 30% too narrow, by our tests.", "With spin–orbit coupling a gap in r²SCAN is usually too narrow, so it needn't be nearer the real one than the gap without."], "caution": "The crystal's structure or ground state is in some doubt; see the notes after the results.", "values": {"sites": {"Ca1": {"Vzz_1e21_V_per_m2": 0.0}, "Ca2": {"Vzz_1e21_V_per_m2": 6.06, "asymmetry": 0.09, "isotope": "43Ca", "quadrupole_coupling_size_MHz": 5.98, "highest_NQR_line_MHz": 1.28}, "Ta": {"Vzz_1e21_V_per_m2": -1.49, "asymmetry": 0.0, "isotope": "181Ta", "quadrupole_coupling_size_MHz": 114, "highest_NQR_line_MHz": 24.4}, "O1": {"Vzz_1e21_V_per_m2": -3.23, "asymmetry": 0.16, "Vzz_axis": "at 82° to its shortest bond (to Ta)", "isotope": "17O", "quadrupole_coupling_size_MHz": 2.0, "highest_NQR_line_MHz": 0.598}, "O2": {"Vzz_1e21_V_per_m2": -2.75, "asymmetry": 0.5, "Vzz_axis": "at 88° to its shortest bond (to Ta)", "isotope": "17O", "quadrupole_coupling_size_MHz": 1.71, "highest_NQR_line_MHz": 0.49}}}, "structure": {"cell": {"a": 7.781}, "sites": [["Ca", "1a", 0, 0, 0], ["Ca", "3c", 0, 0.5, 0.5], ["Ta", "8i", 0.2508, 0.2508, 0.2508], ["O", "12j", 0, 0.2226, 0.2747], ["O", "12k", 0.5, 0.2895, 0.2173]], "relaxed_in": "r²SCAN", "starting_structure": "a calculated one from the Materials Project"}, "ground_state": {"method": "r²SCAN", "program": "dft", "energy_above_hull_meV_per_atom": 87, "magnetic_order": "none"}, "notes_on_the_results": {"notes": ["By Löwdin's projections, O1's p orbital along the axis of Vzz holds 1.70 electrons, and the two across it 1.64 each on average; O2's p orbital along the axis of Vzz holds 1.70 electrons, and the two across it 1.64 each on average. These counts move charge from anions to cations, so they compare only between sites with like neighbours, and to about 0.03 electron. In our tests an imbalance of under 0.2 electron followed the gradient poorly.", "The remaining notes are on the crystal's structure and ground state.", "The crystal lies 87 meV per atom above another structure of this formula, a measured one (COD 9012587) in space group Pnma.", "The ground state's band edges weren't searched for again with spin–orbit coupling, so its gap with that may be too wide."]}, "run_times": {"this_property": ["r²SCAN single point with electric field gradients (36 atoms, 5×5×5 k-mesh): 6 s on 16 vCPUs (AMD EPYC).", "r²SCAN single point (36 atoms, 5×5×5 k-mesh): 11 s on 16 vCPUs (AMD EPYC).", "Together these used 4.5 vCPU-minutes."]}}